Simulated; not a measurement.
{"formula": "La2Zn6Ge3", "space_group": "P-62m", "property": "surface energy and work function", "of": {"face": "(1 1 -2 1)", "terminations": ["half a plane of Zn, with Ge at 0.34 Å beneath it as cut", "half a plane of Zn, with 4 Zn at 1.20 Å beneath it as cut"]}, "method": {"name": "r²SCAN on a slab", "program": "dft", "known_error": "In our r²SCAN tests, work functions were 0.2 eV too low on average and up to 0.7 (37 faces of 16 crystals), and five elements' mean surface energies within 21% of measurement; compounds' are untested."}, "notes": ["The surface stress is rough: in our test on one face of a metal, it went from 0.8 to 1.9 N/m with the mesh and the thickness.", "The cut leaves half of one plane on each side, and a face that ends in a whole plane can have very different values.", "The cut breaks 12.0 La–Zn (3.27 to 3.44 Å), 9.3 Zn–Zn (2.49 to 2.84 Å), 8.0 La–Ge (3.17 Å) and 8.0 Zn–Ge (2.53 to 2.62 Å) bonds per nm², for the two new faces together.", "The slab's two sides differ, so its energy and stress are their means, and any pair of numbers is in the order of the terminations.", "The slab is bare and stoichiometric. A learned potential (PET-OMat) chose its cut and starting positions, from which r²SCAN relaxed it, with its middle held. A reconstruction may have been missed, and no other thickness was tried."], "caution": "Some of these results are doubtful; see the notes after them.", "structure": {"cell": {"a": 7.673, "c": 4.136}, "sites": [["La", "2c", "1/3", "2/3", 0], ["Zn", "3f", 0.1873, 0, 0], ["Zn", "3g", 0.7111, 0, 0.5], ["Ge", "3g", 0.377, 0, 0.5]], "relaxed_in": "r²SCAN", "starting_structure": "a measured one from the Crystallography Open Database", "slab": {"atoms": 88, "thickness_A": 11.3, "surface_cell": {"a": 8.72, "b": 17.43, "gamma": 80.7}}}, "values": {"mean_surface_energy_J_per_m2": 1.02, "work_function_eV": [4.27, 3.65], "mean_tensile_surface_stress_averaged_over_directions_N_per_m": 1.1, "outer_atoms_move_out_from_slab_middle_A": [{"Zn": -0.56}, {"Zn": 0.02}]}, "ground_state": {"method": "r²SCAN", "program": "dft", "energy_above_hull_meV_per_atom": 0, "magnetic_order": "none"}, "notes_on_the_results": {"notes": ["Relaxing forms new Zn–Zn bonds of 2.55 Å in place of severed ones.", "It moves Zn atoms by up to 2.7 Å, so the values are of a face that has rearranged, and may no longer end as it was cut.", "Another cut of this face gives 0.98 J/m², as the mean of its two sides."]}, "run_times": {"this_property": ["The learned potential PET-OMat, first guess at the structure, which DFT may not use (11 atoms): 6 s on 4 vCPUs (Intel Xeon).", "The learned potential PET-OMat, screening and relaxations of candidate slabs, 3 runs (at most 112 atoms): from 24 s (1 face) to 5.5 min (11 faces) on 16 vCPUs (AMD EPYC), summing to 6.6 min.", "r²SCAN relaxation in a fixed cell, 4 runs (cell with vacuum): from 33 s (33 atoms, 25 k-points, 6 steps) to 9.1 min (88 atoms, 15 k-points, 8 steps) on 16 vCPUs (AMD EPYC), summing to 12 min.", "r²SCAN single point, 7 runs: from 37 s (33 atoms, 64 k-points, cell with vacuum) to 6.9 min (88 atoms, 28 k-points, cell with vacuum) on 16 vCPUs, summing to 15 min.", "r²SCAN single point (11 atoms, 1,024 k-points): 51 s on 4 vCPUs (AMD EPYC).", "Together these used 9.2 vCPU-hours.", "These runs were for 4 cuts of its faces together."]}}